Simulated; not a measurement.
{"formula": "SiO2", "space_group": "Cc", "property": "band gap under pressure", "method": {"name": "r²SCAN, from cells of slightly less and more volume with the shape and atoms relaxed, at 0 K", "program": "dft", "known_error": "In our tests of r²SCAN on nine mostly stiff crystals without moments, the gap's dE/d ln V was on average 1.0 eV from the measured one and its dE/dP 7 meV per GPa, though a soft crystal's error per GPa can be many times that."}, "notes": ["The remaining notes are on the crystal's structure and ground state.", "The gap in r²SCAN is typically 20 to 30% too narrow, by our tests."], "caution": "The crystal's structure or ground state is in some doubt; see the notes after the results.", "structure": {"cell": {"a": 5.053, "b": 8.613, "c": 8.282, "beta": 91.94}, "sites": [["Si", "4a", 0, 0.1262, 0], ["Si", "4a", 0.0026, 0.2096, 0.6257], ["O", "4a", 0.2995, 0.1562, 0.0661], ["O", "4a", 0.301, 0.2705, 0.6041], ["O", "4a", 0.4402, 0.4433, 0.0183], ["O", "4a", 0.4624, 0.328, 0.313]], "relaxed_in": "r²SCAN", "starting_structure": "a calculated one from the Materials Project"}, "values": {"gap_slope_with_pressure_meV_per_GPa": 122, "gap_slope_with_log_volume_eV": -2.35, "least_direct_gap_slope_with_log_volume_eV": -2.35, "hydrostatic_bulk_modulus_GPa": 19.3}, "measured": ["Measured on SiO2 (amorphous, fused silica): bulk modulus 38 GPa.", "Measured on SiO2 (amorphous, fused silica): bulk modulus 37 GPa (approximate value).", "Measured on SiO2 (phase not stated): bulk modulus 38 GPa (silica)."], "ground_state": {"method": "r²SCAN", "program": "dft", "energy_above_hull_meV_per_atom": 8, "band_gap_eV": 6.35, "magnetic_order": "none"}, "notes_on_the_results": {"notes": ["With 2% less and more volume (steps of 0.02 in ln V), and the shape and atoms relaxed, the pressure changes by +0.38 and −0.39 GPa, which is a bulk modulus of 19.3 GPa. Each 1% of volume changes a by 0.16%, b by 0.47% and c by 0.36%, and the angles too.", "The r²SCAN gap changes by +47 meV when squeezed and by −47 meV when stretched, so dE/d ln V is −2.35 eV and dE/dP is 122.0 meV per GPa.", "The gap stays direct, so the least direct gap has nearly the same slope.", "The remaining notes are on the crystal's structure and ground state.", "The crystal lies 8 meV per atom above another structure of this formula, a measured one (COD 9005017) in space group P3_221."]}, "run_times": {"this_property": ["r²SCAN relaxation in a fixed cell, 9 runs (12 atoms, 240 k-points): from 7 s (1 step) to 18 s (6 steps) on 16 vCPUs, summing to 2.0 min.", "r²SCAN single point with band energies, 3 runs (12 atoms, bands at 55 k-points): from 13 s (48 k-points) to 16 s (60 k-points) on 4 vCPUs, summing to 43 s.", "Together these used 35 vCPU-minutes."]}}